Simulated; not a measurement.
{"formula": "Y10Ga3Bi3", "space_group": "P-62m", "property": "a calculation that gave no result", "of": {"calculation": "the spins' linear response", "settings": {"transition": "Curie", "functional": "r2SCAN"}}, "method": {"name": "the spins' linear response, for the crystal as relaxed in r²SCAN", "program": "dft"}, "caution": "The crystal's structure or ground state is in some doubt; see the notes after the results.", "structure": {"cell": {"a": 8.835, "c": 6.586}, "sites": [["Y", "3f", 0.2401, 0, 0], ["Y", "3g", 0.7621, 0, 0.5], ["Y", "4h", "1/3", "2/3", 0.2358], ["Ga", "3f", 0.6077, 0, 0], ["Bi", "3g", 0.3979, 0, 0.5]], "relaxed_in": "r²SCAN", "starting_structure": "a calculated one from the Alexandria database"}, "ground_state": {"method": "r²SCAN", "program": "dft", "energy_above_hull_meV_per_atom": 18, "magnetic_order": "ferromagnetic", "kind_of_order_is_decided_in_this_method": false}, "notes_on_the_results": {"notes": ["The calculation in r²SCAN gave no ordering temperature. In this calculation the moments die, so there is nothing to couple.", "The remaining notes are on the crystal's structure and ground state.", "The magnetic order is undecided, since the lowest states are too close to rank with confidence. DFT often gives a metal weak moments that the real one lacks, so this one's may not be real."]}, "run_times": {"this_calculation": ["r²SCAN single point (16 atoms, 36 k-points, spin-polarised, light settings): 26 s on 4 vCPUs (AMD EPYC)."]}}